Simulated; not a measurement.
{"formula": "TlPF6", "space_group": "R-3", "property": "refractive index and optical absorption", "method": {"name": "r²SCAN with spin–orbit coupling, by independent particles, with the shift that would give HSE06's gap without the coupling, and without excitons, local fields or phonons", "program": "dft", "known_error": "In our tests it missed 15 measured gaps of compounds of Tl, Pb or Bi by 0.4 eV on average, mostly too low, and eight refractive indices were 4% too high."}, "notes": ["Each transition is smeared by 0.1 eV, which limits how well an onset is placed.", "In our tests on five halides of Tl or Pb, HSE06's gap with the coupling was 0.4 to 1.0 eV narrower than the measured one.", "The remaining notes are on the crystal's structure and ground state.", "Without spin–orbit coupling, the gap in r²SCAN of a halide of Tl or Pb is typically about 10% too narrow.", "With spin–orbit coupling a gap in r²SCAN is usually too narrow, so it needn't be nearer the real one than the gap without."], "values": {"refractive_index_at_long_wavelengths": 1.55, "electronic_permittivity": 2.39, "refractive_index_at_589_nm": 1.56, "refractive_index_at_589_nm_by_polarisation": {"across c": 1.56, "along c": 1.57}, "birefringence_at_long_wavelengths": 0.014, "birefringence_at_589_nm": 0.015, "abbe_number": 53, "onset_of_direct_absorption_at_1_per_μm_eV": 7.05, "onset_above_band_gap_eV": 0.06, "onset_of_direct_absorption_at_10_per_μm_eV": 7.08, "direct_absorption_at_589_nm_per_μm": 0, "efficiency_of_an_ideal_solar_cell_0.5_μm_thick_by_direct_absorption_percent": 0.0}, "structure": {"cell": {"a": 7.329, "c": 7.423}, "sites": [["Tl", "3a", 0, 0, 0], ["P", "3b", 0, 0, 0.5], ["F", "18f", 0.0564, 0.2014, 0.6265]], "relaxed_in": "r²SCAN", "starting_structure": "a calculated one from the Alexandria database"}, "ground_state": {"method": "r²SCAN", "program": "dft", "energy_above_hull_meV_per_atom": 0, "magnetic_order": "none"}, "notes_on_the_results": {"notes": ["Every transition is moved up by 0.73 eV, which without the coupling would make the least direct gap 7.42 eV, as in HSE06. The coupling narrows r²SCAN's least direct gap by 0.37 eV, to 6.32 eV, which the shift makes 7.05 eV. It narrows r²SCAN's band gap by 0.37 eV, and the same change turns the 7.36 eV in HSE06 into 6.99 eV.", "Up to 14 eV, the mean ε₂, smoothed by 0.1 eV, has 5 peaks, of which the lowest in energy and the most prominent are 4.6 at 7.4 eV, 4.3 at 8.8 eV, 1.4 at 10.8 eV and 0.95 at 13.2 eV.", "Without the coupling, by the same functional and shift, absorption would reach 1 per μm at 7.42 eV, which is 0.06 eV above its band gap of 7.36 eV; the index at 589 nm would be 1.56; the Abbe number would be 56.8; a film's efficiency would be 0.0%."]}, "run_times": {"this_property": ["r²SCAN single point, 2 runs (8 atoms): 6 s (81 k-points) and 7 s (320 k-points) on 4 vCPUs (Intel Xeon).", "HSE06 single point with band energies (8 atoms, 54 k-points, bands at 3 k-points): 10 s on 16 vCPUs (Intel Xeon).", "r²SCAN+SOC single point with band energies (8 atoms, 81 k-points, with a search for the band edges over many further k-points): 10 s on 16 vCPUs (Intel Xeon).", "r²SCAN+SOC single point with independent-particle optics (8 atoms, 160 k-points, 10,240-point k-mesh for the optics, 118 bands): 7.3 min on 16 vCPUs (Intel Xeon).", "r²SCAN single point with independent-particle optics (8 atoms, 160 k-points, 10,240-point k-mesh for the optics, 59 bands): 57 s on 16 vCPUs (Intel Xeon).", "r²SCAN single point with independent-particle optics (8 atoms, 160 k-points, 59 bands, k·p interpolation between the k-points): 22 s on 4 vCPUs (Intel Xeon).", "Together these used 2.3 vCPU-hours."]}}